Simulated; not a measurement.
{"formula": "Mn3Pd5", "space_group": "Cmmm", "property": "surface energy and work function", "of": {"face": "(0 0 1)", "terminations": ["Mn2Pd2, with MnPd3 at 2.00 Å beneath it as cut", "MnPd3, with Mn2Pd2 at 2.00 Å beneath it as cut"]}, "method": {"name": "r²SCAN on a slab", "program": "dft", "known_error": "In our r²SCAN tests on four faces of Fe and Ni, work functions were 0.25 to 1.0 eV too low, and Fe's mean surface energy matched measurement; other magnets' are untested."}, "notes": ["The slab was started in the crystal's magnetic order, and no other was tried at the face.", "The surface stress is rough: in our test on one face of a metal, it went from 0.8 to 1.9 N/m with the mesh and the thickness.", "The moments are sizes, for each element's outermost atoms, however deep those lie. Each is within a sphere whose radius is about 0.4 of its atom's shortest bond, so a change in that bond at the face changes the value by that alone.", "The cut breaks 27.0 Mn–Pd (2.64 to 2.74 Å), 20.3 Pd–Pd (2.82 to 2.83 Å) and 6.8 Mn–Mn (2.92 Å) bonds per nm², for the two new faces together.", "The slab's two sides differ, so its energy and stress are their means, and any pair of numbers is in the order of the terminations.", "The slab is bare and stoichiometric. A learned potential (PET-OMat) chose its cut and starting positions, from which r²SCAN relaxed it, with its middle held. A reconstruction may have been missed, and no other thickness was tried.", "The remaining notes are on the crystal's structure and ground state.", "r²SCAN can give a metal moments that are too large, or that the real one lacks, and can choose the wrong order.", "r²SCAN's large moments on Mn made several metals' volumes over 5% too large in our tests."], "structure": {"cell": {"a": 7.435, "b": 7.968, "c": 4.006}, "sites": [["Mn", "2a", 0, 0, 0], ["Mn", "4j", 0, 0.2668, 0.5], ["Pd", "2b", 0.5, 0, 0], ["Pd", "4e", 0.25, 0.25, 0], ["Pd", "4h", 0.2322, 0, 0.5]], "relaxed_in": "r²SCAN", "starting_structure": "a calculated one from the Materials Project", "slab": {"atoms": 24, "thickness_A": 12.0, "surface_cell": {"a": 5.45, "b": 5.45, "gamma": 94.0}}}, "values": {"mean_surface_energy_J_per_m2": 1.69, "work_function_eV": [4.39, 4.55], "mean_tensile_surface_stress_averaged_over_directions_N_per_m": 1.5, "outer_atoms_move_out_from_slab_middle_A": [{"Mn": -0.03, "Pd": -0.03}, {"Mn": 0.03, "Pd": -0.06}], "moment_within_spheres_of_topmost_atoms_μB": [{"Mn": 4.3}, {"Mn": 4.33}], "their_moment_within_spheres_in_the_crystal_μB": [{"Mn": 4.16}, {"Mn": 4.15}]}, "ground_state": {"method": "r²SCAN", "program": "dft", "energy_above_hull_meV_per_atom": 2, "magnetic_order": "ferrimagnetic"}, "run_times": {"this_property": ["The learned potential PET-OMat, first guess at the structure, which DFT may not use (8 atoms): 9 s on 4 vCPUs (AMD EPYC).", "The learned potential PET-OMat, screening and relaxations of candidate slabs, 3 runs (at most 96 atoms): from 29 s (1 face) to 3.1 min (12 faces) on 16 vCPUs, summing to 4.0 min.", "r²SCAN relaxation in a fixed cell, 4 runs (spin-polarised, cell with vacuum): from 1.9 min (16 atoms, 63 k-points, 3 steps) to 9.7 min (40 atoms, 28 k-points, 4 steps) on 16 vCPUs, summing to 24 min.", "r²SCAN single point, 8 runs (spin-polarised): from 56 s (8 atoms, 1,700 k-points) to 13 min (40 atoms, 60 k-points, cell with vacuum) on 16 vCPUs, summing to 32 min.", "Together these used 16 vCPU-hours.", "These runs were for 4 cuts of its faces together."]}}